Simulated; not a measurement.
{"formula": "MnBr2", "space_group": "P-3m1", "property": "relaxed structure and ground state", "method": {"name": "B3LYP", "program": "dft", "in_general": "The crystal is relaxed with density functional theory in a plane-wave PAW code, using B3LYP, a hybrid functional that was fitted to molecules, with a fifth of exact exchange, with spin. DFT starts from a learned potential's guess (PET-MAD or PET-OMat) where that lies near the starting structure, and from the starting structure too where the guess goes far. A few collinear magnetic orders are tried wherever a moment survives, and the relaxation keeps the starting symmetry unless such an order lowers it. All this is at 0 K, for perfectly ordered crystals, without zero-point energy, spin–orbit coupling, a Hubbard U or long-range dispersion forces. Here r²SCAN relaxes each crystal first and searches its magnetic orders. B3LYP then relaxes it again on a coarser k-mesh, and its energy is corrected to the usual mesh by the change that r²SCAN shows between the two. In HSE06, where we tested it, that leaves an error of about 2 meV per atom in an insulator, and up to 20 in a metal. Where both functionals give a crystal no moments and a gap of over 0.15 eV, and r²SCAN shows that the coarser mesh displaces its structure, that is corrected in the same way."}, "caution": "Some of these results are doubtful; see the notes after them.", "structure": {"cell": {"a": 3.964, "c": 10.912}, "sites": [["Mn", "1a", 0, 0, 0], ["Br", "2d", "1/3", "2/3", 0.138]], "relaxed_in": "B3LYP", "starting_structure": "a calculated one from the Materials Project", "before_relaxation": {"space_group": "P-3m1", "cell": {"a": 3.871, "c": 6.483}, "sites": [["Mn", "1a", 0, 0, 0], ["Br", "2d", "1/3", "2/3", 0.2321]]}}, "values": {"volume_Å3_per_atom": 49.5, "density_g_per_cm3": 2.4, "formation_energy_eV_per_atom": -1.344, "band_gap_eV": 4.73, "least_direct_gap_eV": 4.74, "magnetic_order": "antiferromagnetic", "net_spin_moment_μB_per_formula_unit": 0.0, "largest_atomic_spin_moment_μB": 4.55}, "notes_on_the_results": {"notes": ["Relaxed MnBr₂: space group P-3m1, 3 atoms in the primitive cell, 49.50 Å³ per atom, 2.40 g/cm³", "Neighbours: Mn has 6 Br at 2.74 Å [MnBr₆ octahedron]. Br has 3 Mn at 2.74 Å. The shortest Mn–Mn distance is 3.96 Å.", "The strongest bonds, judged by their lengths, form layers.", "DFT ends in this structure both from the starting structure and from a learned potential's guess.", "Formation energy: −1.344 eV per atom, from antiferromagnetic δ-Mn (space group Im-3m, not its usual form) and solid Br₂ (space group Cmce).", "Magnetism: antiferromagnetic, with no net moment. Spins are opposed in 2/3 of the Mn–Mn pairs at 3.96 Å. The moments within atomic spheres, whose radii are about 0.4 of each atom's shortest bond and so grow with it, are Mn ±4.55 μB. r²SCAN searched the magnetic orders from six collinear starts, and its best with opposed spins was then relaxed in B3LYP, as were parallel spins. In B3LYP it lies 3.5 meV per Mn below them, give or take 12 on these k-meshes, which is too little to rank them. So that difference isn't given as the energy between orders. In r²SCAN itself, the best order with opposed spins lies 2.8 meV per Mn below parallel spins.", "This order strains the crystal by up to 1.1% and shifts atoms by up to 0.03 Å, which is averaged out in the structure above.", "r²SCAN had relaxed the crystal to 28.11 Å³ per atom.", "Band gap (B3LYP): 4.73 eV, indirect. The least direct gap is 4.74 eV. That is in the zone of the magnetic cell, which is 4 times as large as the crystal's primitive cell and folds its bands. On this structure r²SCAN's gap is 3.27 eV, and its least direct gap is 3.29 eV."], "on_the_method": {"caveats": ["Its layers, chains or molecules are all but unbound in this functional, so its volume probably depends on where the relaxation stopped."]}}, "run_times": {"this_calculation": ["r²SCAN single point, 16 runs (spin-polarised): from 4 s (3 atoms, 144 k-points) to 8 s (12 atoms, 36 k-points, light settings) on 4 vCPUs, summing to 82 s.", "r²SCAN single point (12 atoms, 75 k-points, spin-polarised): 28 s on 16 vCPUs (Intel Xeon).", "r²SCAN relaxation, 4 runs (3 atoms, spin-polarised): from 4 s (75 k-points, 2 steps) to 11 s (576 k-points, 3 steps) on 4 vCPUs, summing to 29 s.", "r²SCAN relaxation, 2 runs (spin-polarised): 18 s (6 atoms, 288 k-points, 6 steps) and 25 s (12 atoms, 144 k-points, 4 steps) on 16 vCPUs.", "B3LYP single point, 2 runs (spin-polarised): 9 s (3 atoms, 4×4×4 k-mesh) and 22 s (12 atoms, 16 k-points) on 16 vCPUs (Intel Xeon).", "PBEsol+U single point, 2 runs (spin-polarised): 3 s (3 atoms, 36 k-points) and 4 s (12 atoms, 9 k-points) on 4 vCPUs (Intel Xeon).", "B3LYP single point, 2 runs (spin-polarised): 8 s (3 atoms, 4×4×4 k-mesh) and 85 s (12 atoms, 16 k-points) on 16 vCPUs (AMD EPYC).", "B3LYP relaxation, 4 runs (spin-polarised): from 29 s (3 atoms, 36 k-points, 9 steps) to 4.1 min (12 atoms, 16 k-points, 19 steps) on 16 vCPUs, summing to 7.0 min.", "r²SCAN single point with band energies, 2 runs (12 atoms, 75 k-points, spin-polarised): 12 s (bands at 46 k-points) and 13 s (bands at 48 k-points) on 16 vCPUs (AMD EPYC).", "B3LYP single point with band energies (12 atoms, 15 k-points, bands at 8 k-points, spin-polarised): 2.5 min on 16 vCPUs (Intel Xeon).", "Together these used 3.6 vCPU-hours."]}}